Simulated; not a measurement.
{"formula": "La3SbAsN", "space_group": "P2_1/m", "property": "Bader charges", "method": {"name": "r²SCAN+rVV10, with Bader's analysis of the density", "program": "our DFT code", "known_error": "In our tests on over 100 crystals, our DFT code's and VASP's mean charges of an element differed by 0.01 e in the median, and by about 0.3 e at most, in perchlorates, where our DFT code's match a calculation with all the electrons."}, "notes": ["Sites are numbered by element in the order of the structure's list, and are given only where an element's atoms differ by 0.05 e or more.", "A Bader charge is not an oxidation state: in a salt it's usually smaller, and in an alloy it also counts how the atoms share the space.", "Our own script averages the atoms' charges, and gives any maximum of the density on a bond between two like atoms of a non-metal or metalloid to those atoms.", "The values leave out spin–orbit coupling."], "caution": "The crystal's structure or ground state is in some doubt; see the notes after the results.", "values": {"mean_charges_e": {"La": 1.68, "Sb": -1.7, "As": -1.69, "N": -1.66}, "charges_of_unlike_sites_e": {"La1": 1.6, "La2": 1.78, "La3": 1.67}, "mean_basin_volumes_Å3": {"La": 25.6, "Sb": 52.8, "As": 38.7, "N": 17.1}}, "structure": {"cell": {"a": 9.137, "b": 4.368, "c": 9.599, "beta": 101.66}, "sites": [["La", "2e", 0.0781, 0.25, 0.3401], ["La", "2e", 0.3393, 0.25, 0.9833], ["La", "2e", 0.6041, 0.25, 0.3369], ["Sb", "2e", 0.6834, 0.25, 0.7225], ["As", "2e", 0.153, 0.25, 0.6534], ["N", "2e", 0.5862, 0.25, 0.1014]], "relaxed_in": "r²SCAN+rVV10", "starting_structure": "a calculated one from the Alexandria database"}, "ground_state": {"method": "r²SCAN+rVV10", "program": "our DFT code", "energy_above_hull_meV_per_atom": 114, "magnetic_order": "none"}, "notes_on_the_results": {"notes": ["The remaining notes are on the crystal's structure and ground state.", "In r²SCAN+rVV10, a gap as narrow as this crystal's is often half the real one, or less."]}, "run_times": {"this_property": ["Our DFT code, r²SCAN+rVV10 single point with Bader charges (12 atoms, 252 k-points): 23 s on 16 vCPUs (AMD EPYC)."]}}